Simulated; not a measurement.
{"formula": "Ba4TiN4", "space_group": "P-1", "property": "point defect", "of": {"defect": "S on N's site", "site": ["N", "2i", 0.0755, 0.6388, 0.1373]}, "method": {"name": "HSE06 supercell at one k-point, with the atoms held where r²SCAN left them after a search in PBEsol, and corrected for its size", "program": "VASP 6.6.1, with our DFT code for the band gap and the permittivities, and pydefect 0.10.1 for the correction"}, "notes": ["Only the nearest neighbours are listed, so longer bonds may be left out.", "The remaining notes are on the crystal's structure and ground state.", "The gap in r²SCAN is typically 20 to 30% too narrow, by our tests."], "caution": "Some of these results are doubtful; see the notes after them.", "structure": {"cell": {"a": 6.716, "b": 6.79, "c": 9.646, "alpha": 72.2, "beta": 79.42, "gamma": 66}, "sites": [["Ba", "2i", 0.2114, 0.005, 0.0617], ["Ba", "2i", 0.2471, 0.7304, 0.4604], ["Ba", "2i", 0.2697, 0.0766, 0.6542], ["Ba", "2i", 0.2914, 0.5245, 0.8797], ["Ti", "2i", 0.2312, 0.3381, 0.2562], ["N", "2i", 0.035, 0.1746, 0.3177], ["N", "2i", 0.0755, 0.6388, 0.1373], ["N", "2i", 0.4004, 0.3141, 0.4113], ["N", "2i", 0.4591, 0.1807, 0.1267]], "relaxed_in": "r²SCAN", "starting_structure": "a calculated one from the Materials Project"}, "values": {"host_band_gap_eV": 1.67, "stable_charges": [1, 0], "transition_levels": [{"charges": "+1/0", "above_valence_band_eV": 1.26, "below_conduction_band_eV": 0.41}]}, "ground_state": {"method": "r²SCAN", "program": "our DFT code", "energy_above_hull_meV_per_atom": 44, "magnetic_order": "none"}, "notes_on_the_results": {"notes": ["Charges from +1 to −1 were calculated, in a supercell of 54 atoms whose images lie 10.7 Å apart. There, at one mean-value k-point, away from Γ, VASP relaxed eleven defect structures with PBEsol, and then, with r²SCAN, the best at each charge that the defect held. A relaxation stops, often at its first step in the second functional, once it is predicted to gain under 4 meV more in the first or 8 meV in the second, and that gain is counted. One that runs out of steps may have up to 50 meV left. The size correction (after Kumagai and Oba) uses a static permittivity of 21 to 31 by axis. Of three sites it is on the one that is lowest at a charge of +1, by 0.46 and 0.79 eV in PBEsol. Its other charges were started only there, and on another site its levels may differ. Of the four sites that N has, only three were calculated.", "VASP then ran HSE06 on two of the defect's structures and on the perfect cell, with the atoms held. Those are the states that were stable in r²SCAN or might become so, and the hybrid hasn't tested any other charge. The valence-band top is the perfect cell's highest level, moved by r²SCAN's step from its k-point to the true top, and the gap of 1.7 eV is HSE06's by our DFT code.", "As the Fermi level rises through the gap, the defect's charge goes from +1 to 0. (+1/0) lies 1.26 eV above the valence-band top and 0.41 eV below the conduction-band bottom. No negative state was found to be stable in the gap.", "Counting from the valence-band top, the study from r²SCAN's energies, in the same gap, has (+1/0) at 1.28 eV.", "At a charge of +1, it has 1 Ti at 2.38 Å and 5 Ba at 3.01 to 3.24 Å, where N had 1 Ti at 1.96 Å and 5 Ba at 2.80 to 3.19 Å. At a charge of 0, with one unpaired electron and 54% of the atoms' spin on three Ba, it has 1 Ti at 2.39 Å and 5 Ba at 3.02 to 3.26 Å, where N had 1 Ti at 1.96 Å and 5 Ba at 2.80 to 3.19 Å.", "At a charge of −1 the extra electrons spread widely from each of the search's usual starting structures that settled in PBEsol, whose conduction band lies too low. So three distorted starting structures were relaxed again at a k-point where that band lies 0.08 eV higher. None gave a settled structure with those electrons localised in the gap. A DX centre isn't ruled out."], "on_the_method": {"known_error": "Twenty donors' levels were 0.13 eV from measured ones on average, but the eight deeper than 0.1 eV were 0.3 off and the worst 1.2."}}, "run_times": {"this_property": ["Our DFT code, r²SCAN single point (18 atoms, 24 k-points): 18 s on 4 vCPUs (Intel Xeon).", "Our DFT code, HSE06 single point with band energies (18 atoms, 48 k-points, bands at 1 k-point): 2.6 min on 32 vCPUs (Intel Xeon).", "Our DFT code, r²SCAN single point with band energies (18 atoms, 60 k-points, bands at 4 k-points): 10 s on 16 vCPUs (Intel Xeon).", "Our DFT code, r²SCAN DFPT Γ-point phonons, permittivity and Born charges with their ground state (18 atoms, 75 k-points, further k-points of its own for the field's response): 91 s on 16 vCPUs (AMD EPYC).", "pydefect, finite-size charge corrections, 11 runs: 2 to 4 s each on 4 vCPUs, summing to 35 s.", "Its runs, timed or not, include those on the perfect crystal, and the semilocal search for the defect's structures."]}}